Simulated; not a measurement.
{"formula": "Cs3KZn2Sn2", "space_group": "Pm", "property": "band gap under pressure", "method": {"name": "r²SCAN, from cells of slightly less and more volume with the shape and atoms relaxed, at 0 K", "program": "dft", "known_error": "In our tests of r²SCAN on nine mostly stiff crystals without moments, the gap's dE/d ln V was on average 1.0 eV from the measured one and its dE/dP 7 meV per GPa, though a soft crystal's error per GPa can be many times that."}, "notes": ["The slopes leave out spin–orbit coupling, which can change them."], "caution": "Some of these results are doubtful; see the notes after them.", "structure": {"cell": {"a": 6.822, "b": 6.858, "c": 7.658, "beta": 110.48}, "sites": [["Cs", "1a", 0, 0, 0], ["Cs", "1a", 0.354, 0, 0.6863], ["Cs", "1b", 0.0868, 0.5, 0.3346], ["K", "1b", 0.7512, 0.5, 0.6559], ["Zn", "2c", 0.5415, 0.2484, 0.1754], ["Sn", "1a", 0.7541, 0, 0.4198], ["Sn", "1b", 0.3539, 0.5, 0.9205]], "relaxed_in": "r²SCAN", "starting_structure": "a calculated one from the Open Quantum Materials Database"}, "values": {"gap_slope_with_pressure_meV_per_GPa": null, "gap_slope_with_log_volume_eV": null, "least_direct_gap_slope_with_log_volume_eV": 0.77, "hydrostatic_bulk_modulus_GPa": 13.2}, "ground_state": {"method": "r²SCAN", "program": "dft", "energy_above_hull_meV_per_atom": 9, "band_gap_eV": 0.71, "band_gap_with_spin_orbit_eV": 0.71, "magnetic_order": "none"}, "notes_on_the_results": {"notes": ["With 2% less and more volume (steps of 0.02 in ln V), and the shape and atoms relaxed, the pressure changes by +0.28 and −0.25 GPa, which is a bulk modulus of 13.2 GPa. Each 1% of volume changes a by 0.37%, b by 0.43% and c by 0.23%, and the angles too.", "The r²SCAN gap changes by −38 meV when squeezed and by +20 meV when stretched. Those make no single slope, as the bottom of the conduction bands moves to another k-point when stretched. The squeezed side alone gives a dE/d ln V of 1.92 eV and the stretched side 1.01, and neither counts as a result.", "The least direct gap changes by −15 meV when squeezed and by +15 meV when stretched, so its dE/d ln V is 0.77 eV and its dE/dP is −58.5 meV per GPa.", "A slope of under 1 eV in the volume is within the method's error, so even its sign is unsure.", "The remaining notes are on the crystal's structure and ground state.", "The crystal's relaxation moved far from the starting structure.", "At its size, the gap in r²SCAN is typically 20 to 40% too narrow, by our tests, and can be under half the real one."]}, "run_times": {"this_property": ["r²SCAN relaxation in a fixed cell, 9 runs (8 atoms, 120 k-points): from 15 s to 32 s (both of those: 4 steps) on 16 vCPUs (Intel Xeon), summing to 3.0 min.", "r²SCAN single point with band energies, 3 runs (8 atoms, 72 k-points, bands at 49 k-points): 35 to 36 s each on 4 vCPUs (Intel Xeon), summing to 1.8 min.", "Together these used 55 vCPU-minutes."]}}